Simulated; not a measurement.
{"formula": "CaC8O4F4·4H2O", "space_group": "P2_1/m", "property": "effective masses", "method": {"name": "r²SCAN+rVV10 without spin–orbit coupling or phonons, as the bare bands' conductivity masses, averaged over each edge's carriers at 300 K", "program": "The DFT code and BoltzTraP2 26.3.1"}, "notes": ["The layers lie in the ab plane.", "A carrier's mass is the harmonic mean over directions.", "The distance to the next band is the least at one k-point, among the states within 0.1 eV of the edge.", "A density-of-states mass gives the effective density of states at 300 K, and can lie under the conductivity mass where a band isn't parabolic.", "Values are capped at 50 mₑ. A heavier mass is only rough, and the interpolation's noise can make it far too light.", "Coordinates of k are in the reciprocal axes of the conventional cell.", "The remaining notes are on the crystal's structure and ground state.", "The gap in r²SCAN+rVV10 is typically 20 to 30% too narrow, by our tests."], "caution": "Some of these results are doubtful; see the notes after them.", "values": {"electron_mass_mₑ": 7.1, "electron_masses_by_direction_mₑ": {"along a": 3.3, "along b": 8.7, "normal to the ab plane": "over 50"}, "electron_mass_within_layers_mₑ": 4.8, "electron_density_of_states_mass_mₑ": 8.0, "effective_density_of_conduction_states_at_300_K_per_cm3": 5.6e+20, "conduction_bottom_at": "zone-boundary point k = (0.5, 0, 0)", "distance_to_the_next_conduction_band_eV": 0.0, "hole_mass_mₑ": 15, "hole_masses_by_direction_mₑ": {"at 2° from a": 6.2, "at 2° from the normal to the ab plane": 31, "along b": "over 50"}, "hole_mass_within_layers_mₑ": 12, "hole_density_of_states_mass_mₑ": 13, "effective_density_of_valence_states_at_300_K_per_cm3": 1.2e+21, "valence_top_at": "Γ", "distance_to_the_next_valence_band_eV": 0.0}, "structure": {"cell": {"a": 3.582, "b": 22.436, "c": 6.624, "beta": 93.19}, "sites": [["Ca", "2e", 0.0755, 0.25, 0.4283], ["H", "4f", 0.0169, 0.2158, 0.8552], ["H", "4f", 0.3904, 0.6654, 0.3168], ["H", "4f", 0.4584, 0.6457, 0.542], ["H", "4f", 0.4229, 0.7154, 0.9065], ["C", "4f", 0.0345, 0.5617, 0.9615], ["C", "4f", 0.0721, 0.6273, 0.9193], ["C", "4f", 0.0792, 0.0409, 0.8538], ["C", "4f", 0.115, 0.5195, 0.8163], ["O", "2e", 0.1304, 0.25, 0.7909], ["O", "2e", 0.5503, 0.25, 0.1833], ["O", "4f", 0.0749, 0.1471, 0.2415], ["O", "4f", 0.2593, 0.6576, 0.0514], ["O", "4f", 0.4175, 0.6802, 0.4557], ["F", "4f", 0.1684, 0.0793, 0.71], ["F", "4f", 0.2439, 0.5366, 0.64]], "relaxed_in": "r²SCAN+rVV10", "starting_structure": "a measured one from the Crystallography Open Database"}, "ground_state": {"method": "r²SCAN+rVV10", "program": "dft", "energy_above_hull_meV_per_atom": 215, "magnetic_order": "none"}, "notes_on_the_results": {"notes": ["Electrons, whose edge lies at the zone-boundary point k = (0.5, 0, 0): 3.26 mₑ along a, 8.74 along b and 210 normal to the ab plane, with a harmonic mean of 7.05. Within the layers the mass runs from 3.26 mₑ along a to 8.74 along b, with a harmonic mean of 4.75. Their density-of-states mass, with all bands and valleys, is 7.97 mₑ. At the edge's own wavevector, the next band lies 0.05 eV higher. Among the states within 0.1 eV of the edge, that vertical distance falls to zero.", "Holes, whose edge lies at Γ: 6.25 mₑ at 2° from a, 31.0 at 2° from the normal to the ab plane and 120 along b, with a harmonic mean of 14.9. Within the layers the mass runs from 6.25 mₑ along a to 120 along b, with a harmonic mean of 11.9, or 11.1 with the heavier counted as 50. Their density-of-states mass, with all bands and valleys, is 13.0 mₑ. At the edge's own wavevector, the next band lies 0.02 eV lower. Among the states within 0.1 eV of the edge, that vertical distance falls to zero.", "HSE06 puts the valence top at zone-boundary point k = (0, 0, 0.5), so the holes' masses may differ from these.", "The remaining notes are on the crystal's structure and ground state.", "Its volume ends 7% smaller than in the measured structure from which it began. The calculation leaves out thermal and zero-point expansion."], "on_the_method": {"known_error": "We have no test on bands as narrow as its electrons' and holes', whose masses depend strongly on the functional, and whose real carriers often hop as small polarons."}}, "run_times": {"this_property": ["r²SCAN+rVV10 single point with band energies, 6 runs (58 atoms, 21 k-points): from 11 s (bands at 1 k-point) to 58 s (bands at 320 k-points) on 16 vCPUs (AMD EPYC), summing to 3.2 min.", "BoltzTraP2, band interpolation and Boltzmann transport (58 atoms, 6 bands, 243 irreducible k-points): 3 s on 4 vCPUs (AMD EPYC).", "Together these used 52 vCPU-minutes."]}}